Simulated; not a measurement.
{"formula": "Sr2GaNbO6", "space_group": "I4/m", "property": "elastic stiffness", "method": {"name": "r²SCAN, from the stresses under small strains with the atoms relaxed, at 0 K", "program": "dft", "known_error": "In our tests of r²SCAN on semiconductors and insulators without moments, the bulk modulus was typically 6% from the measured one (167 crystals), and the shear modulus 4%, mostly too high (57)."}, "notes": ["The remaining notes are on the crystal's structure and ground state.", "In a wide-gap oxide of Ti, V, Nb, Ta, Mo or W, the gap in r²SCAN is typically 0 to 15% below the measured edge of absorption, by our tests."], "caution": "Some of these results are doubtful; see the notes after them.", "values": {"bulk_modulus_GPa": null, "shear_modulus_GPa": null, "young_modulus_GPa": null, "poisson_ratio": null, "elastically_stable": null, "elastic_constants_GPa": null, "density_g_per_cm3": 5.88}, "structure": {"cell": {"a": 5.562, "c": 7.928}, "sites": [["Sr", "4d", 0, 0.5, 0.25], ["Ga", "2a", 0, 0, 0], ["Nb", "2b", 0, 0, 0.5], ["O", "4e", 0, 0, 0.2501], ["O", "8h", 0.2219, 0.2778, 0]], "relaxed_in": "r²SCAN", "starting_structure": "a calculated one from the Materials Cloud three-dimensional crystals database, as copied in the data set Massive Atomic Diversity"}, "ground_state": {"method": "r²SCAN", "program": "dft", "energy_above_hull_meV_per_atom": 0, "magnetic_order": "none"}, "notes_on_the_results": {"notes": ["A strain of about 1% moves atoms by up to 0.25 Å, too far for the stresses to be taken as linear in it, so there are no reliable elastic constants. The crystal is very soft along that motion, or unstable. Atoms of the site O2, counting that element's sites in the structure's order, move furthest, one of them roughly along [1−1−1], under the strain ε₃ = −1%, ε₄ = −1.5%, ε₆ = −1.5% (x along a and y in the plane of a and b).", "A linear fit to the stresses all the same gives, in GPa, C₁₁ = 304, C₁₂ = 87.1, C₁₃ = 142, C₃₃ = 231, C₄₄ = 91.3, C₆₆ = 65.1, C₁₆ = 3.3 (atoms relaxed under strains of about 1%, x along a and y in the plane of a and b). Hill's mean of those gives a bulk modulus of 175 GPa and a shear modulus of 77.4 GPa. These numbers may be far off, and don't count as results."]}, "run_times": {"this_property": ["r²SCAN relaxation in a fixed cell for the elastic constants, 4 runs (10 atoms, 144 k-points): from 17 s (5 steps) to 43 s (9 steps) on 16 vCPUs (AMD EPYC), summing to 2.0 min."]}}